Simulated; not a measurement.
{"formula": "Ge4Te2SeS", "space_group": "Fmm2", "property": "Bader charges", "method": {"name": "r²SCAN+rVV10, with Bader's analysis of the density", "program": "our DFT code", "known_error": "In our tests on over 100 crystals, our DFT code's and VASP's mean charges of an element differed by 0.01 e in the median, and by about 0.3 e at most, in perchlorates, where our DFT code's match a calculation with all the electrons."}, "notes": ["Sites are numbered by element in the order of the structure's list, and are given only where an element's atoms differ by 0.05 e or more.", "A Bader charge is not an oxidation state: in a salt it's usually smaller, and in an alloy it also counts how the atoms share the space.", "Our own script averages the atoms' charges, and gives any maximum of the density on a bond between two like atoms of a non-metal or metalloid to those atoms.", "Electrons between the atoms, as in an electride, count as an atom's unless the density has a maximum there.", "The values leave out spin–orbit coupling."], "caution": "The crystal's structure or ground state is in some doubt; see the notes after the results.", "structure": {"cell": {"a": 7.957, "b": 11.563, "c": 8.591}, "sites": [["Ge", "8c", 0, 0.2458, 0], ["Ge", "8d", 0.237, 0, 0.2759], ["Te", "8b", 0.25, 0.25, 0.2221], ["Se", "4a", 0, 0, 0.975], ["S", "4a", 0, 0, 0.4553]], "relaxed_in": "r²SCAN+rVV10", "starting_structure": "a calculated one from the Alexandria database"}, "values": {"mean_charges_e": {"Ge": 0.57, "Te": -0.38, "Se": -0.69, "S": -0.85}, "charges_of_unlike_sites_e": {"Ge1": 0.5, "Ge2": 0.65}, "mean_basin_volumes_Å3": {"Ge": 19.8, "Te": 31.6, "Se": 28.4, "S": 26.7}}, "ground_state": {"method": "r²SCAN+rVV10", "program": "our DFT code", "energy_above_hull_meV_per_atom": 100, "magnetic_order": "none"}, "notes_on_the_results": {"notes": ["The remaining notes are on the crystal's structure and ground state.", "The ground state's bands, in r²SCAN+rVV10, touch or overlap only slightly, and that functional can close a real gap."]}, "run_times": {"this_property": ["Our DFT code, r²SCAN+rVV10 single point with Bader charges (8 atoms, 200 k-points): 24 s on 4 vCPUs (AMD EPYC)."]}}